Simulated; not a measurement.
{"formula": "AgCuAl2Se4", "space_group": "I-42m", "property": "point defect", "of": {"defect": "Si on Al's site"}, "method": {"name": "HSE06 supercell at one k-point, with the atoms held where r²SCAN left them after a search in PBEsol, and corrected for its size", "program": "VASP 6.6.1, with our DFT code for the band gap and the permittivities, and pydefect 0.10.1 for the correction", "known_error": "Twenty donors' levels were 0.13 eV from measured ones on average, but the eight deeper than 0.1 eV were 0.3 off and the worst 1.2."}, "notes": ["Charges from +1 to −3 were calculated, in a supercell of 48 atoms whose images lie 10.6 Å apart. There, at one mean-value k-point, away from Γ, VASP relaxed 16 defect structures with PBEsol, and then, with r²SCAN, the best at each charge that the defect held. A relaxation stops, often at its first step in the second functional, once it is predicted to gain under 4 meV more in the first or 8 meV in the second, and that gain is counted. One that runs out of steps may have up to 50 meV left. The size correction (after Kumagai and Oba) uses a static permittivity of 8.3 to 8.9 by axis.", "Only the nearest neighbours are listed, so longer bonds may be left out.", "The remaining notes are on the crystal's structure and ground state.", "r²SCAN puts Cu's and Ag's filled d levels too high, so such a compound's gap is typically 0.6 to 1.1 eV too narrow, and can close."], "values": {"host_band_gap_eV": 1.75, "stable_charges": [1, -1], "further_charges_may_be_stable": true, "transition_levels": [{"charges": "+1/-1", "above_valence_band_eV": 1.54, "below_conduction_band_eV": 0.21}]}, "structure": {"cell": {"a": 5.595, "c": 11.775}, "sites": [["Ag", "2a", 0, 0, 0], ["Cu", "2b", 0, 0, 0.5], ["Al", "4d", 0, 0.5, 0.25], ["Se", "8i", 0.2346, 0.2346, 0.368]], "relaxed_in": "r²SCAN", "starting_structure": "a calculated one from the Alexandria database"}, "ground_state": {"method": "r²SCAN", "program": "our DFT code", "energy_above_hull_meV_per_atom": 34, "magnetic_order": "none"}, "notes_on_the_results": {"notes": ["VASP then ran HSE06 on three of the defect's structures and on the perfect cell, with the atoms held. Those are the states that were stable in r²SCAN or might become so, and the hybrid hasn't tested any other charge. The valence-band top is the perfect cell's highest level, moved by r²SCAN's step from its k-point to the true top, and the gap of 1.7 eV is HSE06's by our DFT code.", "As the Fermi level rises through the gap, the defect's charge goes from +1 to −1. (+1/−1) lies 1.54 eV above the valence-band top and 0.21 eV below the conduction-band bottom. It takes more than one electron at once, but there the charge 0 lies 0.01 eV higher, so near that a negative U isn't shown.", "Counting from the valence-band top, the study from r²SCAN's energies, in the same gap, has (+1/0) at 1.50 eV; (0/−1) at 1.52 eV.", "At a charge of +1, it has 4 Se at 2.34 Å, where Al had 4 Se at 2.42 Å. At a charge of −1, it has 3 Se at 2.48 to 2.52 Å, 1 Cu at 2.71 Å, 1 Ag at 2.83 Å and 1 Al at 2.90 Å, where Al had 4 Se at 2.42 Å (of which 1 Se is now 3.97 Å away), and lies 1.7 Å off the site."]}, "run_times": {"this_property": ["Our DFT code, r²SCAN single point (8 atoms, 75 k-points): 11 s on 4 vCPUs (Intel Xeon Platinum 8488C).", "Our DFT code, HSE06 single point (8 atoms, 75 k-points): 35 s on 16 vCPUs (Intel Xeon).", "Our DFT code, r²SCAN single point with band energies (8 atoms, 147 k-points, bands at 4 k-points): 12 s on 4 vCPUs (Intel Xeon).", "Our DFT code, r²SCAN DFPT Γ-point phonons, permittivity and Born charges with their ground state (8 atoms, 147 k-points, 8×8×8 k-mesh for the density and further k-points of its own for the field's response): 3.2 min on 4 vCPUs (Intel Xeon 6975P-C).", "pydefect, finite-size charge corrections, 19 runs: 2 to 3 s each on 4 vCPUs, summing to 46 s.", "Its runs, timed or not, include those on the perfect crystal, and the semilocal search for the defect's structures."]}}